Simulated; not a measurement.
{"formula": "Zr4Al2S", "space_group": "C2/m", "property": "electric field gradients and quadrupole couplings", "method": {"name": "r²SCAN", "program": "dft", "known_error": "In our tests on 74 crystals, 83 quadrupole couplings of various elements lay typically 10% from the measured ones, and within 25% four times in five, though small ones can be far off."}, "notes": ["The gradients are for atoms at rest. Vzz is the tensor's principal value of largest size. A coupling is the size of eQVzz/h, for the isotope's tabulated quadrupole moment Q (Stone, IAEA, INDC(NDS)-0833, 2021). A site's number counts its element's sites in the structure's order."], "caution": "Some of these results are doubtful; see the notes after them.", "values": {"sites": {"Zr1": {"Vzz_1e21_V_per_m2": 3.68, "asymmetry": 0.68, "isotope": "91Zr", "quadrupole_coupling_size_MHz": 15.7, "highest_NQR_line_MHz": 4.37}, "Zr2": {"Vzz_1e21_V_per_m2": -2.8, "asymmetry": 0.88, "isotope": "91Zr", "quadrupole_coupling_size_MHz": 11.9, "highest_NQR_line_MHz": 3.22}, "Al": {"Vzz_1e21_V_per_m2": -1.45, "asymmetry": 0.78, "Vzz_axis": "at 40° to its shortest bond (to Al)", "isotope": "27Al", "quadrupole_coupling_size_MHz": 5.13, "highest_NQR_line_MHz": 1.41}, "S": {"Vzz_1e21_V_per_m2": -1.36, "asymmetry": 0.1, "isotope": "33S", "quadrupole_coupling_size_MHz": 2.29, "highest_NQR_line_MHz": 1.14}}}, "structure": {"cell": {"a": 11.359, "b": 3.685, "c": 8.109, "beta": 124.29}, "sites": [["Zr", "4i", 0.102, 0, 0.3718], ["Zr", "4i", 0.3322, 0, 0.936], ["Al", "4i", 0.3783, 0, 0.3344], ["S", "2a", 0, 0, 0]], "relaxed_in": "r²SCAN", "starting_structure": "a calculated one from the Alexandria database"}, "ground_state": {"method": "r²SCAN", "program": "dft", "energy_above_hull_meV_per_atom": 41, "magnetic_order": "none"}, "notes_on_the_results": {"notes": ["By Löwdin's projections, Al's p orbital along the axis of Vzz holds 0.91 electrons, and the two across it 0.84 each on average. These counts move charge from anions to cations, so they compare only between sites with like neighbours, and to about 0.03 electron. In our tests an imbalance of under 0.2 electron followed the gradient poorly.", "At Zr1, Zr2 and S, a coarser mesh of k-points may change the gradient by up to a quarter, or by 0.04 × 10²¹ V/m² where it is small.", "Where the asymmetry is near 1, Vzz's sign and axis say little."]}, "run_times": {"this_property": ["r²SCAN single point with electric field gradients, 2 runs (7 atoms): 10 s (1,344 k-points) and 20 s (3,024 k-points) on 16 vCPUs (AMD EPYC).", "r²SCAN single point (7 atoms, 756 k-points): 9 s on 16 vCPUs (AMD EPYC).", "Together these used 10 vCPU-minutes."]}}